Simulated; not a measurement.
{"formula": "C18H14CuN8", "space_group": "P-1", "property": "relaxed structure and formation energy", "method": {"name": "r²SCAN+rVV10", "program": "dft", "known_error": "On molecular and organic crystals with hydrogen in our tests, none with a Hubbard U, it put 14 formation energies 0.1 eV per atom below their measured enthalpies, and made volumes 5% too small, on average. Its competing phases and elements may have used one too. Put on one zero, their energies agreed within 0.13 meV per atom in nine of ten, but about one magnetic run in fifty ended in another state."}, "notes": ["DFT took every step of the relaxation. No distortion of lower symmetry was looked for, except any that an order of spins or orbitals brings, so the crystal may be unstable against one.", "The hull is built from a list of measured and predicted phases of these elements, in the same method. Most of those were relaxed by a learned potential and then loosely by DFT, which in a few left the potential's cell as it was.", "In our tests the cohesive energies of 22 transition metals missed by 0.4 eV per atom on average, and a compound carries its elements' errors in proportion.", "The formation energy leaves out zero-point energy, which matters with so much hydrogen.", "An organic compound can lie far above the hull and still keep, since its bonds change only over high barriers.", "The groups are judged by their atoms' distances, and leave out bonds to metals.", "A label such as C1 counts that element's sites, in the structure's order.", "The formation energy is relative to fcc Cu, graphite, N₂ molecules and H₂ molecules.", "Our list of phases has no other structure of this formula, so none was compared.", "Without a U, the gap in r²SCAN+rVV10 of a compound with moments on an open d shell can be several times too narrow.", "r²SCAN+rVV10 can choose the wrong magnetic order, or give one to a crystal that really has none."], "caution": "Some of these results are doubtful; see the notes after them.", "structure": {"cell": {"a": 6.805, "b": 7.316, "c": 9.614, "alpha": 106.85, "beta": 105.08, "gamma": 95.49}, "sites": [["Cu", "1a", 0, 0, 0], ["C", "2i", 0.1962, 0.6362, 0.8927], ["C", "2i", 0.2005, 0.1882, 0.3321], ["C", "2i", 0.2349, 0.3255, 0.8718], ["C", "2i", 0.2729, 0.726, 0.3841], ["C", "2i", 0.2785, 0.6219, 0.2465], ["C", "2i", 0.3543, 0.2497, 0.4703], ["C", "2i", 0.4268, 0.074, 0.2021], ["C", "2i", 0.411, 0.8693, 0.6642], ["C", "2i", 0.4437, 0.7793, 0.5249], ["N", "2i", 0.1303, 0.7779, 0.9298], ["N", "2i", 0.206, 0.1734, 0.8873], ["N", "2i", 0.2343, 0.1007, 0.1992], ["N", "2i", 0.277, 0.4873, 0.8454], ["H", "2i", 0.0433, 0.2084, 0.3247], ["H", "2i", 0.1318, 0.7786, 0.3957], ["H", "2i", 0.1455, 0.5932, 0.1476], ["H", "2i", 0.3159, 0.3185, 0.5734], ["H", "2i", 0.2607, 0.9011, 0.6703], ["H", "2i", 0.45, 0.0019, 0.0941], ["H", "2i", 0.4128, 0.5624, 0.227]], "relaxed_in": "r²SCAN+rVV10", "before_relaxation": {"source": "a measured one from the Crystallography Open Database", "space_group": "P-1", "cell": {"a": 7.243, "b": 7.378, "c": 9.874, "alpha": 110.17, "beta": 105.04, "gamma": 92.22}, "sites": [["Cu", "1a", 0, 0, 0], ["C", "2i", 0.1756, 0.6146, 0.8808], ["C", "2i", 0.1864, 0.1633, 0.3303], ["C", "2i", 0.2038, 0.3042, 0.8647], ["C", "2i", 0.3121, 0.699, 0.3983], ["C", "2i", 0.3188, 0.6299, 0.2617], ["C", "2i", 0.3328, 0.2309, 0.4642], ["C", "2i", 0.401, 0.1004, 0.1943], ["C", "2i", 0.4456, 0.8346, 0.6765], ["C", "2i", 0.4763, 0.7676, 0.5366], ["N", "2i", 0.1281, 0.7643, 0.9217], ["N", "2i", 0.1832, 0.1683, 0.89], ["N", "2i", 0.2185, 0.0981, 0.1957], ["N", "2i", 0.232, 0.4499, 0.8229], ["H", "2i", 0.0594, 0.1631, 0.3339], ["H", "2i", 0.1897, 0.7066, 0.4115], ["H", "2i", 0.2051, 0.5908, 0.1825], ["H", "2i", 0.3034, 0.2756, 0.5554], ["H", "2i", 0.3201, 0.836, 0.6837], ["H", "2i", 0.4266, 0.0559, 0.1016], ["H", "2i", 0.4374, 0.6189, 0.2419]]}}, "values": {"formation_energy_eV_per_atom": 0.12, "energy_above_hull_meV_per_atom": 297, "cohesive_energy_eV_per_atom": 5.1, "band_gap_eV": 1.91, "gap_is_direct": true, "least_direct_gap_eV": 1.91, "density_g_per_cm3": 1.55, "volume_Å3_per_atom": 10.6, "magnetic_order": "ferromagnetic", "kind_of_order_is_decided_in_this_method": false, "net_moment_μB_per_formula_unit": 1.0, "covalent_groups_of_non_metals_per_formula_unit": {"C2N3": 2, "C7H7N": 2}, "dimensions_of_bonding": 1, "is_polar": false, "nearest_neighbours_Å": {"C–H": 1.08, "C–N": 1.17, "C–C": 1.33, "Cu–N": 1.96}, "neighbours": {"Cu": "6 N (2 at 1.96, 2 at 2.03 and 2 at 2.45 Å) [CuN₆ octahedron, uneven bonds, angles 87 to 93°]", "C1 and C3": "2 N at 1.17 to 1.30 Å (174 to 175° apart)", "C2 and C7": "1 H at 1.08 Å, 1 N at 1.34 Å and 1 C at 1.38 Å (N–C–C 123°)", "C4, C6 and C8": "1 H at 1.08 to 1.09 Å and 2 C at 1.33 to 1.46 Å (C–C–C 120 to 125°)", "C5": "2 H at 1.08 Å (117° apart) and 1 C at 1.33 Å", "C9": "3 C (2 at 1.40 and 1 at 1.46 Å)", "N1": "1 C at 1.17 Å and 1 Cu at 1.96 Å (C–N–Cu 174°)", "N2": "1 C at 1.17 Å and 1 Cu at 2.45 Å (C–N–Cu 140°)", "N3": "2 C at 1.34 Å (118° apart) and 1 Cu at 2.03 Å", "N4": "2 C at 1.29 and 1.30 Å (123° apart)", "H1, H2, H3, H4, H5, H6 and H7": "1 C at 1.08 to 1.09 Å"}, "lowest_mixture_of_other_formulas": [{"formula": "C", "share_of_atoms": 0.378}, {"formula": "C3H6N6", "space_group": "P2_1/c", "share_of_atoms": 0.305, "formation_energy_eV_per_atom": -0.23}, {"formula": "NH3", "space_group": "P2_13", "share_of_atoms": 0.293, "formation_energy_eV_per_atom": -0.365, "structure_is_from": "the Materials Project"}, {"formula": "Cu", "share_of_atoms": 0.024}], "energy_above_that_mixture_meV_per_atom": 297}, "measured": ["Measured at an unlisted temperature: a = 7.243 Å, b = 7.378 Å, c = 9.874 Å, α = 110.17°, β = 105.04° and γ = 92.22° (Tan et al., Zeitschrift für Kristallographie - New Crystal Structures, 2023; COD 8107498). The relaxed volume is 8.2% smaller. In the measured cell, the relaxed fractional coordinates put the farthest atom 0.72 Å from its measured place.", "Measured: volume 11.55 Å³/atom (293 K, diffraction)."], "notes_on_the_results": {"notes": ["Another state ties with parallel spins, which are shown by convention.", "The lowest orders that were compared lie within 1 meV per magnetic atom of each other, so in this method the crystal would order only below about 10 K, if at all, unless other pairs of spins couple more strongly.", "Its volume ends 8% smaller and its cell's a ends 6% shorter than in the measured structure from which it began. The calculation leaves out thermal and zero-point expansion.", "The strongest bonds, judged by their lengths, form chains, and the shortest contact between those is H–H at 2.09 Å. Between atoms other than H it is C–N at 3.30 Å.", "The magnetic order is undecided, since the lowest states are too close to rank with confidence.", "The band gap is direct, at the zone-boundary point k = (0, 0, 0.5). Both edges of the gap belong to the minority spin. The valence bands are as high at the zone-boundary point k = (0.5, 0, −0.5), to within 0.01 eV. The conduction bands are as low at Γ, to within 0.01 eV. Here k is in the reciprocal axes of the conventional cell."]}, "run_times": {"relaxation_and_ground_state": ["The learned potential PET-MAD, first guess at the structure, which DFT may not use (41 atoms): 42 s on 4 vCPUs (Intel Xeon).", "r²SCAN+rVV10 single point, 38 runs: from 6 s (41 atoms, 18 k-points, light settings) to 42 s (82 atoms, 48 k-points, spin-polarised, light settings) on 16 vCPUs, summing to 9.7 min.", "r²SCAN+rVV10 relaxation, 13 runs (spin-polarised): from 10 s (41 atoms, 18 k-points, 2 steps) to 2.9 min (82 atoms, 12 k-points, 25 steps) on 16 vCPUs (AMD EPYC), summing to 13 min.", "r²SCAN+rVV10 single point with band energies, 2 runs (41 atoms, 96 k-points, spin-polarised): 40 s (bands at 36 k-points) and 55 s (bands at 92 k-points) on 16 vCPUs (AMD EPYC).", "Together these used 6.4 vCPU-hours."]}}